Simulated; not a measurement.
{"formula": "Sc6AuAl5", "space_group": "Cmmm", "property": "plasma frequency and Fermi velocity", "method": {"name": "r²SCAN", "program": "The DFT code and BoltzTraP2 26.3.1", "known_error": "In our tests on 28 metals, its plasma frequencies missed the measured ones by 13% in the median and were mostly too high, most of all in the magnets Fe and FeSn, at 1.7 and 2.6 times the measured."}, "notes": ["BoltzTraP2 interpolated the bands from 7222 irreducible k-points. The sums over the Fermi surface are at 300 K, without spin–orbit coupling. The plasma frequency is Drude's, unscreened. All electrons are taken to have one mean free path λ, which isn't calculated. Correlations that make electrons heavier are left out."], "structure": {"cell": {"a": 4.704, "b": 14.138, "c": 6.994}, "sites": [["Sc", "4k", 0, 0, 0.2486], ["Sc", "8n", 0, 0.3349, 0.2503], ["Au", "2b", 0.5, 0, 0], ["Al", "2c", 0.5, 0, 0.5], ["Al", "4i", 0, 0.1693, 0], ["Al", "4j", 0, 0.1681, 0.5]], "relaxed_in": "r²SCAN", "starting_structure": "a calculated one from the Alexandria database"}, "values": {"plasma_frequency_eV": 2.84, "rms_fermi_velocity_1e5_m_per_s": 3.44, "resistivity_times_mean_free_path_1e-16_ohm_m2": 22.0, "lowest_plasma_frequency_eV": 2.24, "highest_plasma_frequency_eV": 3.28, "resistivity_times_mean_free_path_along_best_axis_1e-16_ohm_m2": 16.5, "resistivity_times_mean_free_path_along_worst_axis_1e-16_ohm_m2": 37.2}, "ground_state": {"method": "r²SCAN", "program": "dft", "energy_above_hull_meV_per_atom": 41, "magnetic_order": "none"}, "notes_on_the_results": {"notes": ["The plasma frequency is 3.28 eV along c, 2.90 along a and 2.24 along b, with a root mean square of 2.84. On their own k-mesh, these sums have 0.51 states per eV and atom at the Fermi level.", "The resistivity times λ is 16.5 × 10⁻¹⁶ Ω m² along c, 20.5 along a and 37.2 along b, with a harmonic mean of 22.0."]}, "run_times": {"this_property": ["r²SCAN single point with band energies, 16 runs (12 atoms, 192 k-points): from 9 s (bands at 70 k-points) to 46 s (bands at 1,445 k-points) on 16 vCPUs, summing to 6.8 min.", "BoltzTraP2, band interpolation and Boltzmann transport, 5 runs (12 atoms, 7 bands): from 2 s (70 irreducible k-points) to 36 s (2,660 irreducible k-points) on 4 vCPUs (AMD EPYC), summing to 52 s.", "BoltzTraP2, band interpolation and Boltzmann transport (12 atoms, 7 bands, 7,222 irreducible k-points): 4.8 min on 32 vCPUs (AMD EPYC).", "Together these used 4.4 vCPU-hours."]}}